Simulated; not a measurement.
{"formula": "Sr2Ca6P", "space_group": "Fm-3m", "property": "orbital make-up of the electronic states", "method": {"name": "r²SCAN, with Löwdin's projections of the states", "program": "our DFT code", "known_error": "In our tests on 61 crystals, our DFT code and VASP agreed within 0.05 eV on a centre and 1 point on a share nine times in ten, but another choice of orbitals often changes a share by 10 to 60% of itself, and typically moves a centre by 0.1 eV, or by 0.3 for an early metal's d and 0.7 for a metal's p."}, "notes": ["Our DFT code projects the states on free atoms' orbitals, made orthogonal by Löwdin's method, and our own script averages over energy, so counts and shares are approximate.", "A shell's centre is the mean energy of the middle 80% of its filled states, over all its element's atoms, and its marks are the means around their 10% and 90% points. Its count includes its share of the bonds, so a formally empty shell has one too.", "Energies are from the Fermi level, and states are counted down to −17 eV. A shell may have gaps between its marks, so its centre is a mean and needn't be a level. Weight in a distant band can pull a mark far out, and the centre too.", "Densities of states are of both spins, and are converged to about 5%, except beside narrow peaks and in dips. Those at the Fermi level are averaged over about 0.1 eV, so beside a steep edge they take in its tail.", "The rest of the states lies in shells that aren't named, such as most elements' outer s, or in no orbital, as between the atoms. Most metals' empty p shells aren't projected on, so their neighbours' counts and shares take in part of that weight.", "The empty d shells of Sr and Ca are projected on for the shares, and not for the counts.", "The d shells of Sr and Ca are wide enough to take in part of the neighbours' states, so their weight at the Fermi level can be too high."], "caution": "The crystal's structure or ground state is in some doubt; see the notes after the results.", "structure": {"cell": {"a": 11.466}, "sites": [["Sr", "8c", 0.25, 0.25, 0.25], ["Ca", "24e", 0.2509, 0, 0], ["P", "4a", 0, 0, 0]], "relaxed_in": "r²SCAN", "starting_structure": "a calculated one from the Alexandria database"}, "values": {"filled_shells": {"P 3p": {"electrons_per_atom": 5.0, "centre_eV": -2.93, "lower_mark_eV": -3.5, "upper_mark_eV": -1.4}}, "states_at_the_fermi_level_per_eV_per_atom": 0.69, "mean_states_per_eV_per_atom_in_ranges_from_the_fermi_level": {"−1.5 to 0 eV": 0.63, "−0.3 to 0 eV": 0.47, "0 to 0.3 eV": 0.96, "0 to 1.5 eV": 1.37}, "shares_at_the_fermi_level_percent": {"Ca 3d": 40, "Sr 4d": 26, "P 3p": 2, "the rest": 32}, "states_at_the_fermi_level_per_eV_per_atom_of_its_element": {"Sr 4d": 0.82, "Ca 3d": 0.41, "P 3p": 0.13}}, "ground_state": {"method": "r²SCAN", "program": "our DFT code", "energy_above_hull_meV_per_atom": 71, "magnetic_order": "ferromagnetic"}, "notes_on_the_results": {"notes": ["Within 1.5 eV of the Fermi level the density of states, per eV and atom and averaged over about 0.1 eV, is highest (1.60) at +0.85 eV. Within 1.5 eV of the Fermi level it is lowest (0.39) at −0.20 eV.", "The remaining notes are on the crystal's structure and ground state.", "DFT often gives a metal weak moments that the real one lacks, so this one's may not be real."]}, "run_times": {"this_property": ["Our DFT code, r²SCAN single point with density of states, 4 runs (9 atoms, 6×6×6 k-mesh, 10×10×10 k-mesh for the density of states, spin-polarised): 32 to 44 s each on 16 vCPUs (AMD EPYC), summing to 2.4 min.", "Of these, the runs added for the analysis of the shells (methods run: r²SCAN) used 18 vCPU-minutes.", "Of these, the runs added for the analysis of the Fermi level (methods run: r²SCAN) used 21 vCPU-minutes.", "A calculation may also rest on runs that weren't added for it."]}}